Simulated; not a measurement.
{"formula": "Sr3BN3", "space_group": "P4/mmm", "property": "point defect", "of": {"defect": "N vacancy", "site": ["N", "1c", 0.5, 0.5, 0]}, "method": {"name": "DD-RSH-CAM supercell at one k-point, with the atoms held where r²SCAN left them after a search in PBEsol, and corrected for its size", "program": "VASP 6.6.1, with our DFT code for the band gap and the permittivities, and pydefect 0.10.1 for the correction", "known_error": "Seven anion vacancies' levels were 0.2 eV from measured ones on average."}, "notes": ["A shallow level's depth isn't the hybrid's own, since the model takes its mass and permittivity from the study in r²SCAN."], "caution": "Some of these results are doubtful; see the notes after them.", "values": {"host_band_gap_eV": 1.8, "stable_charges": [2, 1, 0], "further_charges_may_be_stable": true, "transition_levels": [{"charges": "+2/+1", "above_valence_band_eV": 1.14, "below_conduction_band_eV": 0.66}, {"charges": "+1/0", "above_valence_band_eV": 1.78, "below_conduction_band_eV": 0.01, "kind": "shallow donor"}]}, "structure": {"cell": {"a": 3.825, "c": 8.395}, "sites": [["Sr", "1a", 0, 0, 0], ["Sr", "2h", 0.5, 0.5, 0.2858], ["B", "1b", 0, 0, 0.5], ["N", "1c", 0.5, 0.5, 0], ["N", "2g", 0, 0, 0.3392]], "relaxed_in": "r²SCAN", "starting_structure": "a calculated one from the Open Quantum Materials Database"}, "ground_state": {"method": "r²SCAN", "program": "our DFT code", "energy_above_hull_meV_per_atom": 0, "magnetic_order": "none"}, "notes_on_the_results": {"notes": ["Charges from +3 to +1 were calculated, in a supercell of 56 atoms whose images lie 10.8 Å apart. There, at one mean-value k-point, away from Γ, VASP relaxed seven defect structures with PBEsol, and then, with r²SCAN, the best at each charge that the defect held. A relaxation stops, often at its first step in the second functional, once it is predicted to gain under 4 meV more in the first or 8 meV in the second, and that gain is counted. One that runs out of steps may have up to 50 meV left. The size correction (after Kumagai and Oba) uses a static permittivity of 17 to 21 by axis. Of two sites it is on the one that is lowest at a charge of +3, by 2.31 eV in PBEsol. Its other charges were started only there, and on another site its levels may differ.", "VASP then ran DD-RSH-CAM on two of the defect's structures and on the perfect cell, with the atoms held. Those are the states that were stable in r²SCAN or might become so, and the hybrid hasn't tested any other charge. The valence-band top is the perfect cell's highest level, moved by r²SCAN's step from its k-point to the true top, and the gap of 1.8 eV is DD-RSH-CAM's by our DFT code. DD-RSH-CAM's share of exact exchange falls from 100% at short range to 20% at long range, which is the inverse of the crystal's electronic permittivity, and is half way between at 0.4 Å.", "As the Fermi level rises through the gap, the defect's charge goes from +2 to +1, then 0. (+2/+1) lies 1.14 eV above the valence-band top and 0.66 eV below the conduction-band bottom. (+1/0) is shallow: no supercell had that charge, and a hydrogen-like model with a calculated band mass of 0.33 free-electron masses binds it by roughly 0.012 eV. No negative state was found to be stable in the gap.", "Counting from the valence-band top, the study from r²SCAN's energies, in HSE06's gap of 1.3 eV, has (+2/+1) at 0.91 eV; (+1/0) shallow, about 0.012 eV from the conduction-band bottom by a hydrogen-like model. That puts (+2/+1) 0.41 eV below HSE06's conduction-band bottom.", "At a charge of +2, with one unpaired electron and 34% of the atoms' spin on two Sr, its 6 nearest Sr (at first 2.40 to 2.70 Å away) move about 0.15 Å outwards. At a charge of +1, its 6 nearest Sr (at first 2.40 to 2.70 Å away) move about 0.1 Å outwards.", "No run was made at a charge of 0, so a deeper state there isn't ruled out. No run was made at a negative charge, since the search stops where PBEsol shows no level of the defect's own for more electrons, so such a state isn't ruled out.", "The remaining notes are on the crystal's structure and ground state.", "At its size, the gap in r²SCAN is typically 20 to 40% too narrow, by our tests, and can be under half the real one."]}, "run_times": {"this_property": ["Our DFT code, r²SCAN DFPT permittivity and Born charges with their ground state (7 atoms, 192 k-points, 605-point k-mesh for the density and further k-points of its own for the field's response): 17 s on 16 vCPUs (AMD EPYC).", "Our DFT code, RPA@r²SCAN dielectric matrix at one q-point with its ground state (7 atoms, 4 k-points, 1,102 empty bands, 150 eV screening cutoff): 11 s on 16 vCPUs (Intel Xeon).", "Our DFT code, DD-RSH-CAM single point (7 atoms, 128 k-points): 33 s on 16 vCPUs (Intel Xeon).", "Our DFT code, r²SCAN single point (7 atoms, 72 k-points): 6 s on 4 vCPUs (Intel Xeon).", "Our DFT code, HSE06 single point (7 atoms, 128 k-points): 18 s on 16 vCPUs (Intel Xeon).", "Our DFT code, r²SCAN single point with band energies (7 atoms, 144 k-points, bands at 4 k-points): 8 s on 4 vCPUs (Intel Xeon).", "Our DFT code, r²SCAN DFPT Γ-point phonons, permittivity and Born charges with their ground state (7 atoms, 192 k-points, 605-point k-mesh for the density and further k-points of its own for the field's response): 23 s on 16 vCPUs (AMD EPYC).", "pydefect, finite-size charge corrections, 12 runs: 2 to 4 s each on 4 vCPUs (Intel Xeon), summing to 28 s.", "Its runs, timed or not, include those on the perfect crystal, and the semilocal search for the defect's structures."]}}